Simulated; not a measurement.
{"formula": "PbMo6S8", "space_group": "R-3", "property": "relaxed structure and formation energy", "method": {"name": "r²SCAN", "program": "our DFT code", "known_error": "On compounds other than oxides and halides in our tests, it missed measured formation enthalpies by 0.06 eV per atom and volumes by 1.6% on average. Its competing phases and elements may have used any of our builds. Put on one zero, their energies agreed within 0.13 meV per atom in nine of ten, but about one magnetic run in fifty ended in another state."}, "notes": ["A learned potential took the relaxation's first steps, and DFT finished it. No distortion of lower symmetry was looked for, except any that an order of spins or orbitals brings, so the crystal may be unstable against one.", "In our tests the cohesive energies of 22 transition metals missed by 0.4 eV per atom on average, and a compound carries its elements' errors in proportion.", "Without spin–orbit coupling, which lowers free atoms of Tl, Pb, Bi and Po, the cohesive energy is too high.", "The states at the Fermi level are averaged over about 0.1 eV.", "A label such as S1 counts that element's sites, in the structure's order.", "The formation energy is relative to fcc Pb, bcc Mo and orthorhombic S₈."], "structure": {"cell": {"a": 9.299, "c": 11.537}, "sites": [["Pb", "3a", 0, 0, 0], ["Mo", "18f", 0.013, 0.1708, 0.4043], ["S", "6c", 0, 0, 0.2451], ["S", "18f", 0.0106, 0.3763, 0.2512]], "relaxed_in": "r²SCAN", "before_relaxation": {"source": "a measured one from the Crystallography Open Database", "space_group": "R-3", "cell": {"a": 9.198, "c": 11.442}, "sites": [["Pb", "3a", 0, 0, 0], ["Mo", "18f", 0.0127, 0.1737, 0.4017], ["S", "6c", 0, 0, 0.243], ["S", "18f", 0.0063, 0.3735, 0.2502]]}}, "values": {"formation_energy_eV_per_atom": -0.797, "energy_above_hull_meV_per_atom": 0, "cohesive_energy_eV_per_atom": 4.81, "band_gap_eV": 0.0, "states_at_fermi_level_per_eV_per_atom": 0.38, "unenhanced_sommerfeld_coefficient_mJ_per_K2_per_mol_of_atoms": 0.91, "density_g_per_cm3": 5.99, "volume_Å3_per_atom": 19.2, "magnetic_order": "antiferromagnetic", "kind_of_order_is_decided_in_this_method": true, "net_moment_μB_per_formula_unit": 0.0, "formation_energy_with_spin_orbit_eV_per_atom": -0.779, "band_gap_with_spin_orbit_eV": 0.0, "states_at_fermi_level_with_spin_orbit_per_eV_per_atom": 0.43, "dimensions_of_bonding": 3, "is_polar": false, "nearest_neighbours_Å": {"Mo–S": 2.39, "Pb–S": 2.83}, "neighbours": {"Pb": "8 S (2 at 2.83 and 6 at 3.16 Å)", "Mo": "5 S at 2.39 to 2.61 Å and 5 Mo (2 at 2.65, 2 at 2.69 and 1 at 3.37 Å)", "S1": "3 Mo at 2.39 Å and 1 Pb at 2.83 Å", "S2": "4 Mo at 2.45 to 2.61 Å and 1 Pb at 3.16 Å"}, "lowest_mixture_of_other_formulas": [{"formula": "MoS2", "space_group": "P6_3/mmc", "share_of_atoms": 0.8, "formation_energy_eV_per_atom": -0.977, "structure_is_from": "the Materials Project"}, {"formula": "Mo", "share_of_atoms": 0.133}, {"formula": "Pb", "share_of_atoms": 0.067}], "energy_above_that_mixture_meV_per_atom": -15}, "measured": ["Measured at an unlisted temperature: a = 9.198 Å and c = 11.442 Å (Inorganic Materials (USSR) 18, 17, 1982; COD 1537987). The relaxed volume is 3.1% larger. In the measured cell, the relaxed fractional coordinates put every atom within 0.05 Å of its measured place.", "The measured superconducting critical temperature is 14.9 K, by AC susceptibility, on a single crystal (Petrović et al., arXiv:1006.5956, 2010).", "The measured Sommerfeld coefficient is 100.5 mJ/K² per mole of formula units, from the heat capacity, on a single crystal (Petrović et al., arXiv:1006.5956, 2010).", "Measured: Sommerfeld coefficient 6.7 mJ/(K² mol of atoms) (from the heat capacity, on a single crystal).", "Measured: Sommerfeld coefficient 7 mJ/(K²·mol of atoms) (normal state, approximate, specific heat).", "Measured: Sommerfeld coefficient 7 mJ/(K²·mol of atoms) (Chevrel phase, approximate, normal state, specific heat).", "Measured: density 6.18 g/cm³ (Chevrel).", "Measured: volume 18.63 Å³/atom (diffraction)."], "notes_on_the_results": {"notes": ["The values with spin–orbit coupling rest on a further run, with no atom moved and the spins started along c. All the others leave it out. In our tests on six compounds, our DFT code and VASP differed by 0.01 eV per atom on average in the coupling's effect on the formation energy. The coupling's change in the states at the Fermi level is only rough, above all near a band's edge, since its tetrahedra aren't corrected for the bands' curvature.", "The hull is built from a list of measured and predicted phases of these elements, in the same method. Most of those were relaxed by a learned potential and then loosely by DFT, which in a few left the potential's cell as it was. Unlike the crystal, the competing phases and elements weren't searched for opposed orders of spins that no one atom holds, which could lower some of them.", "No other structure of this formula was found to lie lower.", "The relaxed crystal is itself among the listed phases, one from the Materials Project, and the Materials Project or the COD lists a sample in its space group.", "Each spin is spread over several atoms or lies between them. The spin density's absolute value adds up to 1.36 μB per formula unit, and the moments within atomic spheres, without their signs, to 0.84. The state that counts as parallel spins has a net moment of 1.39 μB per formula unit. DFT often gives a metal weak moments that the real one lacks, so this one's may not be real.", "Its Fermi level lies about 0.3 eV below a gap of about 1.1 eV, with 4 holes between them for every 30 atoms."]}, "run_times": {"relaxation_and_ground_state": ["Our DFT code, r²SCAN single point, 11 runs: from 15 s (15 atoms, 32 k-points, spin-polarised) to 2.6 min (30 atoms, 162 k-points, spin-polarised) on 4 vCPUs, summing to 11 min.", "Our DFT code, r²SCAN single point, 17 runs: from 9 s (15 atoms, 175 k-points, spin-polarised, light settings) to 4.4 min (30 atoms, 432 k-points, spin-polarised) on 16 vCPUs, summing to 18 min.", "Our DFT code, r²SCAN relaxation, 2 runs (15 atoms, 128 k-points, spin-polarised): 23 s (6 steps) and 25 s (5 steps) on 16 vCPUs (AMD EPYC).", "Our DFT code, r²SCAN relaxation (15 atoms, 128 k-points, spin-polarised, 5 steps): 74 s on 4 vCPUs (Intel Xeon 6975P-C).", "Our DFT code, r²SCAN single point with band energies (30 atoms, 216 k-points, bands at 224 k-points, spin-polarised): 4.3 min on 16 vCPUs (Intel Xeon).", "Our DFT code, r²SCAN single point with density of states (30 atoms, 40 k-points, 320-point k-mesh for the density of states, spin-polarised): 2.1 min on 16 vCPUs (Intel Xeon).", "Our DFT code, r²SCAN+SOC single point with density of states (30 atoms, 40 k-points, 320-point k-mesh for the density of states): 48 min on 16 vCPUs (Intel Xeon).", "Together these used 20 vCPU-hours."]}}